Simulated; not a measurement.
{"fragment": "SiHCl2", "formula": "SiHCl2", "covered_by": "Me-amd*, 4 in the cell, or 2.7 a nm²", "abbreviations": {"Me-amd": "N,N'-dimethylacetamidinate, C4H9N2"}, "face": "CoSi₂(111)", "about": "Part of a network of reactions for the thermal atomic layer deposition of CoSi2 on itself. The slab was cut from the crystal at rev-vdW-DF2's lattice (a = 5.349 Å), and is 10.7 Å thick, with its lowest 50% of atoms held and Si outermost. In rev-vdW-DF2 it had the lowest surface energy of 18 endings of 9 low-index faces that aren't polar, each in its smallest cell, at chemical potentials midway between those of the film's equilibria with its two neighbouring solids. In rev-vdW-DF2's tests of this slab with Cl, CO and an adatom, a finer k-mesh than the energies' moved an energy of adsorption by up to 0.02 eV (1.6%), a wider cell (where the site was the same) by 0.01 eV (1.2%), and more held layers by 0.09 eV (7.5%), where the percentages are of those energies' mean size.", "method": "Plane-wave PAW DFT in our DFT code. rev-vdW-DF2 made the structures and vibrations, from starts that learned potentials proposed, and r²SCAN+rVV10, optB88-vdW and RPBE are single points on those structures. optB88-vdW is close kin to rev-vdW-DF2, so their agreement shows little. RPBE has no dispersion, so it binds large fragments too weakly, to the slab and to each other. A star marks what is adsorbed. Energies are electronic, with no zero-point energy unless they say so. PET-MAD ran with D3 dispersion. The slab is Co48Si96, with its lowest 72 atoms held, in a cell of 1.49 nm² by 27.5 Å, with a dipole correction. Its k-mesh is 2×2 shifted for structures and 3×3 shifted for energies, which are extrapolated from a Gaussian smearing of 0.2 eV. Each energy had a search for lower electronic states. rev-vdW-DF2's also tested for a magnet, and the other methods have spin only where it found one. In a bond or a structure the slab's atoms are marked (s) and the layer's (l), and z is from the slab's highest atom under the layer alone. Atoms count as bonded within 1.22 times the sum of their covalent radii plus 0.1 Å, and hollows of different stacking aren't told apart. Wavenumbers are with the slab held still, so by the reduced mass the stretch of a bond to one of its atoms is too low, by up to about half where that atom is much the lighter. The layer is held still too, so the stretch of a heavy atom's bond to one of its light atoms can be several times too low. The layer's copies are spectators, and whatever the equation names is added to them. Every structure has that same count, which stay whole on the slab but are arranged anew, and its energy is taken against the layer alone, as its own search arranged it, which needn't be the lowest way. What is added can squeeze the spectators into the rest of a small cell, which can cost more than on a wide face at this coverage. Only a metal atom that is added, bare or in a complex, may bond to spectators, and not if one of its ligands is their like. Any other bond to one counts as another species, and so as another step. Whether such a layer would form, or last at a process's temperature, isn't tested here.", "the_layer_alone_in_rev-vdW-DF2": {"copies_by_their_bonds": {"N to 1 Co; N to 1 Si": 3, "N to 1 Co and 1 Si; N to 1 Si": 1}}, "known_errors": ["Against 9 binding energies of H, O and small molecules on Ru, Rh and Ir, derived from measurements, the mean absolute error was 0.33 eV (29% of the mean size) in rev-vdW-DF2, 0.49 (43%) in r²SCAN+rVV10, 0.33 (29%) in optB88-vdW and 0.29 (25%) in RPBE. In rev-vdW-DF2, all of them were too strong. RPBE's error is mostly that of NH₃ and two alkanes, which it binds too weakly or not at all. In rev-vdW-DF2, 7 differences between them of over 0.2 eV (0.61 on average) were 25% off, and 100% had the right sign. So rev-vdW-DF2 missed our pass mark (0.2 eV and 25%, with differences under 50% off and 85% right in sign). Trends between faces are barely tested. No measured case had a halogen, a precursor or a large ligand, or was on Mo or a compound.", "That check is of clean faces. Among spectators only two values were checked, water's binding among O on Ru and CO's barrier to burning among O on Rh (with 0.44 of a layer, against the measured 0.5), and the mean absolute error was 0.18 eV (20% of the mean size) in rev-vdW-DF2, 0.33 (37%) in r²SCAN+rVV10, 0.18 (21%) in optB88-vdW and 0.27 (30%) in RPBE. These are too few for a pass.", "A lower arrangement may exist. A fragment that is no step's reactant has seldom had such a start.", "Of 161 random states and tops on covered faces, a search twice as long from another seed found one lower by over 0.1 eV for 29 (18%), by 1.12 eV at most, and only a higher one for 25. It found one for 1 of the 2 that had none.", "In 14 random cases with no spin in the narrower cells, VASP's r²SCAN+rVV10 gave the saddles' heights over their two ends within 0.008 eV of this program's on average (1.0% of their mean size), and 0.04 eV at worst."], "search": "The learned potential PET-MAD relaxed 68 starts, and then 32 changes to the lowest. Some were set aside, as it broke up (1 start). Another learned potential relaxed the lowest again. DFT relaxed 4 of the proposed structures.", "reaction": "2 HCl(g) + SiH4(g) → SiHCl2* + 2.5 H2(g)", "its_energy_eV": {"covered": {"rev-vdW-DF2": -2.7, "r²SCAN+rVV10": -2.65, "optB88-vdW": -2.98, "RPBE": -1.18, "range": "1.80 eV, 76% of their mean size (0.33 eV without RPBE)", "signs": "agree"}, "clean": {"rev-vdW-DF2": -2.63, "r²SCAN+rVV10": -2.8, "optB88-vdW": -2.65, "RPBE": -1.74}}, "rise_from_the_clean_face_eV": {"rev-vdW-DF2": -0.07, "r²SCAN+rVV10": 0.16, "optB88-vdW": -0.33, "RPBE": 0.56, "range": "0.89 eV, 318% of their mean size (0.49 eV without RPBE)", "signs": "differ"}, "in_rev-vdW-DF2": {"bonded": "Si to 1 Si", "bonded_on_the_clean_face": "Si to 1 Co and 2 Si", "bonds_to_the_slab_Å": {"Si2–Si(s)": [2.34]}, "own_bonds_Å": {"Cl1–Si2": 2.16, "Si2–H3": 1.49, "Si2–Cl4": 2.13}, "bader_charge_e": -0.56, "bader_charges_e": {"Cl1": -0.76, "Si2": 1.6, "H3": -0.64, "Cl4": -0.76}, "work_function_eV": {"the_layer_alone": 2.35, "with_it": 2.97}, "wavenumbers_cm-1": "64 88 93 103 111 196 272 399 450 715 733 2143", "to_the_nearest_spectators_Å": ["Cl1–H(l) 2.49", "Cl1–H(l) 2.66", "Cl4–H(l) 2.69"], "structure_Å": "Cl1 0.00 0.00 3.65; Si2 -0.45 -1.49 2.15; H3 -1.86 -1.83 2.49; Cl4 0.62 -3.11 3.01; Si(s) -0.03 -0.94 -0.09; H(l) -1.91 1.55 3.28; H(l) 2.07 1.57 3.10; H(l) 1.99 -5.42 3.22"}, "notes": ["Some of the clean face's values are from a cell of another width."], "run_times": ["a search for a fragment's layers with the learned potential PET-MAD (249 atoms): 7,604 s on 16 vCPUs (AMD EPYC).", "anneals by molecular dynamics, and relaxations with a learned potential, and not DFT (204 atoms): 134 s on one shared H100.", "relaxations with a learned potential, and not DFT, 2 runs (204 to 208 atoms): 2 s each on one shared H100.", "rev-vdW-DF2 relaxation of a slab in our DFT code, 8 runs (204 to 208 atoms): 183 to 642 s each on 16 vCPUs (AMD EPYC).", "rev-vdW-DF2 single point on a slab in our DFT code, with a search for lower electronic states, 4 runs (204 to 208 atoms): 297 to 521 s each on 32 vCPUs (AMD EPYC, Intel Xeon).", "a search for a fragment's poses with the learned potential PET-MAD (148 atoms): 962 s on 16 vCPUs (AMD EPYC).", "a search for a fragment's poses among spectators with the learned potential PET-MAD (208 atoms): 1,390 s on 16 vCPUs (AMD EPYC).", "r²SCAN+rVV10 single point on a slab in our DFT code, with a search for lower electronic states, 2 runs (204 to 208 atoms): 180 to 215 s each on 32 vCPUs (AMD EPYC).", "optB88-vdW single point on a slab in our DFT code, with a search for lower electronic states, 2 runs (204 to 208 atoms): 55 to 84 s each on 32 vCPUs (AMD EPYC).", "RPBE single point on a slab in our DFT code, with a search for lower electronic states, 2 runs (204 to 208 atoms): 52 to 103 s each on 32 vCPUs (AMD EPYC, Intel Xeon).", "rev-vdW-DF2 single point on a slab in our DFT code, with a search for lower electronic states (204 atoms): 98 s on 16 vCPUs (Intel Xeon).", "rev-vdW-DF2 force constants of an adsorbate by finite differences in our DFT code (208 atoms): 2,102 s on 16 vCPUs (Intel Xeon)."]}